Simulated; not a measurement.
{"formula": "Ti3VNi2", "space_group": "Pmma", "property": "relaxed structure and formation energy", "method": {"name": "r²SCAN", "program": "dft", "known_error": "On magnetic metals in our tests, it missed measured formation enthalpies by 0.08 eV per atom and volumes by 2% on average. Its competing phases and elements may have used any of our builds. Put on one zero, their energies agreed within 0.13 meV per atom in nine of ten, but about one magnetic run in fifty ended in another state."}, "notes": ["The hull is built from a list of measured and predicted phases of these elements, in the same method. Most of those were relaxed by a learned potential and then loosely by DFT, which in a few left the potential's cell as it was.", "In our tests the cohesive energies of 22 transition metals missed by 0.4 eV per atom on average, and a compound carries its elements' errors in proportion.", "The states at the Fermi level are averaged over about 0.1 eV.", "A label such as Ti1 counts that element's sites, in the structure's order.", "The formation energy is relative to ω-Ti (lower in r²SCAN than its usual form), bcc V and ferromagnetic fcc Ni.", "Our list of phases has no other structure of this formula, so none was compared.", "r²SCAN can give a metal moments that are too large, or that the real one lacks, and can choose the wrong order."], "caution": "Some of these results are doubtful; see the notes after them.", "structure": {"cell": {"a": 4.242, "b": 8.745, "c": 4.549}, "sites": [["Ti", "2e", 0.25, 0, 0.227], ["Ti", "4k", 0.25, 0.3232, 0.237], ["V", "2f", 0.25, 0.5, 0.7334], ["Ni", "4k", 0.25, 0.1548, 0.6895]], "relaxed_in": "r²SCAN", "before_relaxation": {"source": "a calculated one from the Alexandria database", "space_group": "P4/mmm", "cell": {"a": 2.945, "c": 9.778}, "sites": [["Ti", "1a", 0, 0, 0], ["Ti", "2g", 0, 0, 0.3276], ["V", "1d", 0.5, 0.5, 0.5], ["Ni", "2h", 0.5, 0.5, 0.1676]]}}, "values": {"formation_energy_eV_per_atom": -0.247, "energy_above_hull_meV_per_atom": 30, "cohesive_energy_eV_per_atom": 4.92, "band_gap_eV": 0.0, "states_at_fermi_level_per_eV_per_atom": 0.86, "unenhanced_sommerfeld_coefficient_mJ_per_K2_per_mol_of_atoms": 2.03, "density_g_per_cm3": 6.14, "volume_Å3_per_atom": 14.06, "magnetic_order": "antiferromagnetic", "kind_of_order_is_decided_in_this_method": true, "net_moment_μB_per_formula_unit": 0.0, "dimensions_of_bonding": 3, "is_polar": false, "nearest_neighbours_Å": {"Ti–Ni": 2.5, "Ti–V": 2.63}, "neighbours": {"Ti1": "8 Ni (2 at 2.50, 4 at 2.54 and 2 at 2.80 Å) and 4 Ti (2 at 2.83 and 2 at 2.96 Å)", "Ti2": "4 Ni (1 at 2.53, 2 at 2.60 and 1 at 2.89 Å), 4 V (2 at 2.63, 1 at 2.74 and 1 at 2.76 Å) and 6 Ti at 2.83 to 3.20 Å", "V": "8 Ti (4 at 2.63, 2 at 2.74 and 2 at 2.76 Å), 4 V (2 at 3.00 and 2 at 3.22 Å) and 2 Ni at 3.03 Å", "Ni": "8 Ti at 2.50 to 2.89 Å, 3 Ni (1 at 2.71 and 2 at 2.73 Å) and 1 V at 3.03 Å [distorted anticuboctahedron]"}, "lowest_mixture_of_other_formulas": [{"formula": "Ti2V2Ni", "space_group": "I4/mmm", "share_of_atoms": 0.417, "formation_energy_eV_per_atom": -0.177, "structure_is_from": "Alexandria"}, {"formula": "TiNi", "space_group": "Cmcm", "share_of_atoms": 0.333, "formation_energy_eV_per_atom": -0.4, "structure_is_from": "the Materials Project"}, {"formula": "Ti2Ni", "space_group": "Fd-3m", "share_of_atoms": 0.25, "formation_energy_eV_per_atom": -0.28, "structure_is_from": "the Materials Project"}], "energy_above_that_mixture_meV_per_atom": 30}, "notes_on_the_results": {"notes": ["DFT reaches this structure both by itself and after a learned potential has taken the relaxation's first steps. No distortion of lower symmetry was looked for, except any that an order of spins or orbitals brings, so the crystal may be unstable against one.", "The crystal's relaxation began in space group P4/mmm with 6 atoms in the primitive cell, and didn't keep that symmetry.", "Against the structure on which the magnetic orders were first compared, the lowest one's relaxation strains the crystal by up to 4.8% and shifts atoms by up to 0.26 Å."]}, "run_times": {"relaxation_and_ground_state": ["The learned potential PET-OMat, first guess at the structure, which DFT may not use (6 atoms): 6 s on 4 vCPUs (AMD EPYC).", "r²SCAN single point, 17 runs: from 9 s (6 atoms, 486 k-points, light settings) to 38 s (12 atoms, 294 k-points, spin-polarised, light settings) on 4 vCPUs (AMD EPYC), summing to 5.8 min.", "r²SCAN single point, 13 runs (spin-polarised): from 12 s (12 atoms, 300 k-points, light settings) to 65 s (24 atoms, 288 k-points, light settings) on 16 vCPUs (AMD EPYC), summing to 6.2 min.", "r²SCAN relaxation, 3 runs (6 atoms, spin-polarised): from 11 s (243 k-points, 2 steps) to 44 s (243 k-points, 10 steps) on 4 vCPUs (AMD EPYC), summing to 78 s.", "r²SCAN relaxation, 6 runs (spin-polarised): from 12 s (12 atoms, 216 k-points, 5 steps) to 94 s (24 atoms, 108 k-points, 11 steps) on 16 vCPUs (AMD EPYC), summing to 4.3 min.", "r²SCAN single point with band energies (24 atoms, 256 k-points, bands at 145 k-points, spin-polarised): 64 s on 16 vCPUs (AMD EPYC).", "Together these used 3.6 vCPU-hours."]}}